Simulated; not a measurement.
{"stack_from_the_bottom_up": "Cu(111) | one sheet of graphene | Cu(111)", "subject": "The electrical resistance and the adhesion of a thin crystalline layer between two conductors, as at the floor of a via in a chip's wiring.", "series": ["Conductors on both sides of one sheet of graphene (what changes is the conductor, and with it the match of the lattices)", "Cu(111) | one sheet of graphene | another conductor (what changes is that conductor, and with it the match of the lattices)", "Liners between two crystals of Cu(111) (what changes is the liner, which is one sheet, a film of about 1 nm, or a few such films)"], "method": {"structure": "Plane-wave PAW r²SCAN+rVV10 in our DFT code, at 0 K, with a smooth cutoff centred on 450 eV and no spin–orbit coupling. The slab has 48 atoms and 21 Å², with vacuum beyond it and a dipole correction. Its crystals share one plane lattice, at which each bulk was relaxed along the normal. Each lead's outer planes keep that bulk's spacing, and the upper ones move as one block. The rest was relaxed with 36 k-points in the plane and 0.2 eV of Gaussian smearing, without spin.", "search": "The learned potentials PET-MAD-XS and PET-MAD proposed forms, in 360 relaxations and short anneals. Those varied each crystal's translation and twin, and the number of each lead's atoms at its face (by whole formula units), which come from or go to its bulk. 2 of 2 independent searches ended within 0.01 J/m² of PET-MAD's lowest. r²SCAN+rVV10 relaxed 6 forms, and the lowest that kept both leads' crystals whole is given. The faces, their terminations and orientation, and the repeat were chosen, and not searched. The interfaces were kept sharp, so mixing and reaction weren't tried.", "resistance": "Landauer transmission at zero bias between two semi-infinite perfect crystals, from plane-wave PAW DFT in our DFT code, in r²SCAN, PBEsol and LAK (the meta-GGA of Lebeda, Aschebrock and Kümmel), all on one structure. The junction's potential comes from a slab of 88 atoms, with about 15 Å or more of each crystal, k-points that span 38 Å or more, a Gaussian smearing of 0.1 eV and no search for lower electronic states. Each crystal's potential comes from a bulk run of its own. The plane waves fade out smoothly around 450 eV in r²SCAN, 390 eV in PBEsol and 570 eV in LAK. The conductance per area, G, is averaged over the electrons' energies at 300 K, with the atoms at rest, and is summed over 244 inequivalent k-points in r²SCAN, on a fixed mesh of 22×22. With G₁ and G₂ the perfect crystals' ballistic conductances, the specific resistance is 1/G − (1/G₁ + 1/G₂)/2, a formula that takes the arriving electrons' directions to be randomised. 1 fΩ m² is 10⁻¹⁵ Ω m².", "adhesion": "The work of adhesion parts two materials. A bare lead is left with a perfect, pure face, for which any atoms come from or go to its bulk, and a film stays on its other side. The stack has the same layers from both ends, so only its upper side was parted. Each half keeps the stack's plane lattice, and was shaken and relaxed by r²SCAN+rVV10, with no search for reconstructions. The energies are single points with 80 k-points and 0.15 eV of smearing, extrapolated to none, each with a search for lower electronic states, which tries other magnetic orders in r²SCAN+rVV10 only. rev-vdW-DF2 and vdW-DF-cx use r²SCAN+rVV10's structures, scaled evenly to their own mean volume of the two leads."}, "checks_and_errors": {"resistance": "This method missed its lab check. On sharp joins of 27 pairs of elemental metals, the main method differed from the resistances measured in cold, mostly sputtered multilayers by a factor of 1.8 on average, with 16 too high, and several off by over threefold. A magnet counted by a quarter of the sum of its two spins' resistances. Without the 4 pairs that mix most in those samples the mean factor was 1.6. Where two pairs' measurements differ by over 75%, it ordered them rightly 83% of the time. Through a layer of h-BN it was many orders of magnitude under the one measurement, whose transferred sheet may not have been in clean contact. We found no usable measurement for a conducting liner, a residue or a compound's join. As a second code, SIESTA with TBtrans repeated 88 of our smaller junctions in PBEsol, on the same structures and by the same formula. Of those, 53 had a liner or residue, and 81 were drawn at random. It gave no result on 2 more. It hadn't finished 2 more. Our DFT code's whole resistance differed from SIESTA's by a median 1.9%, and by at most 17%.", "adhesion": "Works of adhesion missed our lab check, on 12 similar pairs, nearly all with Cu. Clean cells at 0 K differed from the measurements, most of which were made hot, by 99% of their size on average (10 too high).", "our_tests_of_these_stacks": "In 12 stacks, longer leads with refined k-points moved the resistance by under 4%, but by 9% through graphene. In eight, denser k-points moved the work by under 1%. Relaxing 4 Å more of each lead moved the work by up to 3%, and the resistance by up to 4% in six joins and by 5, 9 and 21% through three crystalline films. In 11 such stacks drawn at random, a search of twice the effort from another seed found a form over 0.01 J/m² lower once, by 0.08 J/m². The match matters more: Mo(001) | TiN(001) | Mo(001) had about three times the resistance and twice the adhesion with Mo[100] along TiN[110], atom for atom, as with their cube axes aligned, at 8:9 cells.", "limits": "The film has no vacancies or grain boundaries, and its atoms are at rest, so it lacks a real film's own resistivity, and its resistance needn't rise with its thickness. A real liner is often amorphous, off its formula or oxidised. A small repeat has no widely spaced misfit dislocations, and fixes the crystals' orientation and strain."}, "layers_in_r²SCAN+rVV10": {"lower Cu": {"crystal": "fcc", "surface_cells": 4, "principal_strains_in_the_plane_percent": [-1.2, -1.2], "strain_along_the_normal_percent": 0.9}, "graphene": {"crystal": "graphene", "surface_cells": 4, "principal_strains_in_the_plane_percent": [1.3, 1.3], "height_from_its_lowest_atom_to_its_highest_A": 0.0, "mean_and_largest_distance_of_an_atom_from_its_crystal's_site_A": [0.0, 0.0], "least_angle_between_its_closest_rows_(zigzag_in_the_sheet)_and_those_of_the_crystal_below_deg": 0}, "upper Cu": {"crystal": "fcc", "surface_cells": 4, "principal_strains_in_the_plane_percent": [-1.2, -1.2], "strain_along_the_normal_percent": 0.9, "least_angle_between_its_closest_rows_(zigzag_in_the_sheet)_and_those_of_the_crystal_below_deg": 0, "orientation": "the lower lead's"}, "atoms_added_to_the_lower_and_the_upper_lead's_perfect_face": [0, 0]}, "resistance": {"by_method": {"r²SCAN": {"specific_resistance_fOhm_m2": 21.9, "conductance_per_fOhm_m2": 0.04379, "perfect_crystal's_ballistic_conductance_per_fOhm_m2": 1.12, "percent_of_channels_reflected": 96.1, "change_in_the_resistance_on_every_other_k_point_percent": -3.5}, "PBEsol": {"specific_resistance_fOhm_m2": 17.9, "conductance_per_fOhm_m2": 0.05317, "perfect_crystal's_ballistic_conductance_per_fOhm_m2": 1.12, "percent_of_channels_reflected": 95.3, "change_in_the_resistance_on_every_other_k_point_percent": -3.9}, "LAK": {"specific_resistance_fOhm_m2": 26.0, "conductance_per_fOhm_m2": 0.03722, "perfect_crystal's_ballistic_conductance_per_fOhm_m2": 1.12, "percent_of_channels_reflected": 96.7, "change_in_the_resistance_on_every_other_k_point_percent": -3.0}}, "range_across_methods_as_percent_of_their_mean": 36.7, "what_it_adds_to_a_via_of_10_by_10_nm_in_r²SCAN_ohm": 219}, "adhesion": {"graphene | upper Cu": {"work_of_adhesion_J_m2": {"r²SCAN+rVV10": 0.52, "rev-vdW-DF2": 0.4, "vdW-DF-cx": 0.48}, "work_functions_of_the_parted_faces_in_r²SCAN+rVV10_eV": {"lower half": 4.29, "upper half": 5.0}}}, "bonds_and_charges_in_r²SCAN+rVV10": {"lower Cu | graphene": {"spacing_of_the_two_first_layers_A": 3.23, "their_ranges_of_heights_A": [0.0, 0.0], "pairs_of_the_two_materials": {"Cu-C": {"shortest_A": 3.23}}, "atoms_at_the_interface": {"lower Cu": {"Cu": {"atoms": 4, "mean_bader_charge_e": -0.02}}, "graphene": {"C": {"atoms": 8, "mean_bader_charge_e": -0.01}}}}, "graphene | upper Cu": {"spacing_of_the_two_first_layers_A": 3.23, "their_ranges_of_heights_A": [0.0, 0.0], "pairs_of_the_two_materials": {"C-Cu": {"shortest_A": 3.23}}, "atoms_at_the_interface": {"graphene": {"C": {"atoms": 8, "mean_bader_charge_e": -0.01}}, "upper Cu": {"Cu": {"atoms": 4, "mean_bader_charge_e": -0.02}}}}, "the leads' deeper relaxed planes": {"lower Cu": {"Cu": {"atoms": 8, "mean_bader_charge_e": 0.01}}, "upper Cu": {"Cu": {"atoms": 8, "mean_bader_charge_e": 0.01}}}, "net_bader_charge_e_per_nm2": {"lower Cu": 0.2, "graphene": -0.4, "upper Cu": 0.2}}, "structure": {"about": "The relaxed slab. Its first 8 atoms and its next 8 are perfect crystal, which the lower and the upper lead continue.", "cell_A": [[4.9724, 0.0, 0.0], [-2.4862, 4.3062, 0.0], [0.0, 0.0, 36.0]], "atoms_A": [["Cu", 0.0, 2.871, 8.574], ["Cu", 1.243, 0.718, 8.574], ["Cu", 2.486, 2.871, 8.574], ["Cu", 3.729, 0.718, 8.574], ["Cu", -1.243, 3.589, 6.5], ["Cu", 0.0, 1.435, 6.5], ["Cu", 1.243, 3.589, 6.5], ["Cu", 2.486, 1.435, 6.5], ["Cu", 0.006, 1.376, 27.429], ["Cu", -1.237, 3.529, 27.429], ["Cu", 2.493, 1.376, 27.429], ["Cu", 1.25, 3.529, 27.429], ["Cu", 1.25, 0.658, 29.502], ["Cu", 0.006, 2.812, 29.502], ["Cu", 3.736, 0.658, 29.502], ["Cu", 2.493, 2.812, 29.502], ["Cu", 3.729, 0.706, 14.766], ["Cu", 2.486, 2.859, 14.766], ["Cu", 1.243, 0.706, 14.766], ["Cu", 0.0, 2.859, 14.766], ["Cu", 2.486, 1.42, 12.709], ["Cu", 1.243, 3.573, 12.709], ["Cu", 0.0, 1.42, 12.709], ["Cu", -1.243, 3.573, 12.709], ["Cu", 1.243, 2.146, 10.641], ["Cu", 0.0, 4.3, 10.641], ["Cu", -1.243, 2.146, 10.641], ["Cu", -2.486, 4.3, 10.641], ["C", -0.005, 1.419, 18.002], ["C", 2.481, 1.419, 18.002], ["C", 1.238, 3.572, 18.002], ["C", -1.249, 3.572, 18.002], ["C", -0.005, 2.854, 18.0], ["C", 2.481, 2.855, 18.0], ["C", 3.724, 0.701, 18.0], ["C", 1.238, 0.701, 18.0], ["Cu", 1.249, 3.541, 21.236], ["Cu", 2.493, 1.388, 21.236], ["Cu", -1.237, 3.541, 21.236], ["Cu", 0.006, 1.388, 21.236], ["Cu", 2.493, 2.828, 23.294], ["Cu", 3.736, 0.674, 23.294], ["Cu", 0.006, 2.828, 23.294], ["Cu", 1.249, 0.674, 23.294], ["Cu", 3.736, 2.101, 25.361], ["Cu", 2.493, 4.254, 25.361], ["Cu", 1.25, 2.101, 25.361], ["Cu", 0.006, 4.254, 25.361]]}, "run_times": ["r²SCAN+rVV10 relaxation of a bulk crystal, in our DFT code, 2 runs (1 to 4 atoms): 6 to 7 s each on 8 vCPUs (AMD EPYC).", "r²SCAN+rVV10 relaxation of the bulk crystals on their common plane lattice, in our DFT code (1 atoms): 35 s on 8 vCPUs (AMD EPYC).", "search for the stack's forms with the learned potentials PET-MAD-XS and PET-MAD, 2 runs (48 atoms): 323 to 526 s each on 16 vCPUs (AMD EPYC, Intel Xeon).", "r²SCAN+rVV10 relaxation of the stack, in our DFT code, 6 runs (46 to 48 atoms): 528 to 915 s each on 16 vCPUs (AMD EPYC, Intel Xeon).", "r²SCAN+rVV10 single point of a strained bulk crystal, in our DFT code (1 atoms): 27 s on 8 vCPUs (AMD EPYC).", "r²SCAN+rVV10 single point, in our DFT code (48 atoms): 30 s on one H200.", "r²SCAN+rVV10 relaxation of one of the parted halves, in our DFT code, 2 runs (20 to 28 atoms): 30 to 326 s each on 16 vCPUs (AMD EPYC).", "r²SCAN+rVV10 single point, in our DFT code, 2 runs (20 to 28 atoms): 205 to 369 s each on 16 vCPUs (AMD EPYC).", "rev-vdW-DF2 relaxation of a bulk crystal, in our DFT code (1 atoms): 7 s on 8 vCPUs (AMD EPYC).", "rev-vdW-DF2 single point, in our DFT code, 2 runs (20 to 28 atoms): 100 to 190 s each on 16 vCPUs (AMD EPYC).", "vdW-DF-cx relaxation of a bulk crystal, in our DFT code (1 atoms): 5 s on 8 vCPUs (AMD EPYC).", "vdW-DF-cx single point, in our DFT code, 2 runs (20 to 28 atoms): 113 to 127 s each on 16 vCPUs (AMD EPYC).", "rev-vdW-DF2 single point, in our DFT code (48 atoms): 22 s on one H200.", "vdW-DF-cx single point, in our DFT code (48 atoms): 22 s on one H200.", "r²SCAN transmission in our DFT code (88 atoms): 44 s on one H200.", "PBEsol transmission in our DFT code (88 atoms): 32 s on one H200.", "LAK transmission in our DFT code (88 atoms): 49 s on one H200."]}